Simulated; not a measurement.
{"formula": "YCoGa6", "space_group": "P4/mmm", "property": "relaxed structure and formation energy", "method": {"name": "r²SCAN", "program": "dft", "known_error": "On alloys and other crystals with few anions or none in our tests, it missed measured formation enthalpies by 0.05 eV per atom and volumes by 1.5% on average. Its competing phases and elements may have used any of our builds. Put on one zero, their energies agreed within 0.13 meV per atom in nine of ten, but about one magnetic run in fifty ended in another state."}, "notes": ["A learned potential took the relaxation's first steps, and DFT finished it. No distortion of lower symmetry was looked for, except any that an order of spins or orbitals brings, so the crystal may be unstable against one.", "The hull is built from a list of measured and predicted phases of these elements, in the same method. Most of those were relaxed by a learned potential and then loosely by DFT, which in a few left the potential's cell as it was.", "In our tests the cohesive energies of 22 transition metals missed by 0.4 eV per atom on average, and a compound carries its elements' errors in proportion.", "The states at the Fermi level are averaged over about 0.1 eV.", "A label such as Ga1 counts that element's sites, in the structure's order.", "The formation energy is relative to hcp Y (ferromagnetic in r²SCAN, unlike the real metal; the moments lower that metal by about 40 meV per Y atom), ferromagnetic fcc Co (lower in r²SCAN than its usual form) and α-Ga.", "Our list of phases has no other structure of this formula, so none was compared.", "r²SCAN puts the magnetic metals Cr, Fe and Co too low in energy beside many of their compounds, so one that has been made can seem unstable, most of all where that element is among its competing phases. In our tests, the formation energies of CoSb, Co₂P, Zr₂Co, HfCo₂, FeGe, FeSi and Cr₃Si lay about 0.1 to 0.2 eV per atom above measured ones, but those of Pt's alloys with Cr or Fe (CrPt₃, FePt, FePt₃ and Fe₃Pt) lay about as far below."], "structure": {"cell": {"a": 4.098, "c": 8.171}, "sites": [["Y", "1a", 0, 0, 0], ["Co", "1b", 0, 0, 0.5], ["Ga", "2h", 0.5, 0.5, 0.1459], ["Ga", "4i", 0, 0.5, 0.3395]], "relaxed_in": "r²SCAN", "before_relaxation": {"source": "a calculated one from the Alexandria database", "space_group": "P4/mmm", "cell": {"a": 4.107, "c": 8.392}, "sites": [["Y", "1a", 0, 0, 0], ["Co", "1b", 0, 0, 0.5], ["Ga", "2h", 0.5, 0.5, 0.1434], ["Ga", "4i", 0, 0.5, 0.3389]]}}, "values": {"formation_energy_eV_per_atom": -0.355, "energy_above_hull_meV_per_atom": 38, "cohesive_energy_eV_per_atom": 3.59, "band_gap_eV": 0.0, "states_at_fermi_level_per_eV_per_atom": 0.32, "unenhanced_sommerfeld_coefficient_mJ_per_K2_per_mol_of_atoms": 0.75, "density_g_per_cm3": 6.85, "volume_Å3_per_atom": 17.15, "magnetic_order": "none", "dimensions_of_bonding": 3, "is_polar": false, "nearest_neighbours_Å": {"Ga–Ga": 2.38, "Co–Ga": 2.43, "Y–Ga": 3.13}, "neighbours": {"Y": "16 Ga (8 at 3.13 and 8 at 3.45 Å)", "Co": "8 Ga at 2.43 Å [cube]", "Ga1": "5 Ga (1 at 2.38 and 4 at 2.59 Å) and 4 Y at 3.13 Å", "Ga2": "2 Co at 2.43 Å, 7 Ga (2 at 2.59, 1 at 2.62 and 4 at 2.90 Å) and 2 Y at 3.45 Å"}, "lowest_mixture_of_other_formulas": [{"formula": "YCoGa5", "space_group": "P4/mmm", "share_of_atoms": 0.656, "formation_energy_eV_per_atom": -0.449, "structure_is_from": "the Materials Project"}, {"formula": "YGa6", "space_group": "P4/nbm", "share_of_atoms": 0.219, "formation_energy_eV_per_atom": -0.345, "structure_is_from": "the Materials Project"}, {"formula": "CoGa3", "space_group": "P4_2/mnm", "share_of_atoms": 0.125, "formation_energy_eV_per_atom": -0.187, "structure_is_from": "the Materials Project"}], "energy_above_that_mixture_meV_per_atom": 38}, "notes_on_the_results": {"notes": ["No lower state came from starting with parallel or opposed spins."]}, "run_times": {"relaxation_and_ground_state": ["The learned potential PET-OMat, first guess at the structure, which DFT may not use (8 atoms): 11 s on 4 vCPUs (AMD EPYC).", "r²SCAN single point, 10 runs: from 6 s (8 atoms, 216 k-points, light settings) to 30 s (16 atoms, 144 k-points, spin-polarised, light settings) on 4 vCPUs, summing to 2.3 min.", "r²SCAN single point (16 atoms, 144 k-points, spin-polarised, light settings): 16 s on 16 vCPUs (Intel Xeon).", "r²SCAN relaxation (8 atoms, 294 k-points, 6 steps): 18 s on 4 vCPUs (Intel Xeon).", "r²SCAN relaxation (8 atoms, 648 k-points, 4 steps): 7 s on 16 vCPUs (AMD EPYC).", "r²SCAN single point with band energies (8 atoms, 384 k-points, bands at 160 k-points): 9 s on 4 vCPUs (AMD EPYC).", "Together these used 18 vCPU-minutes."]}}